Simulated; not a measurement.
{"formula": "Li2Ag4P6O18·2H2O", "space_group": "P-1", "property": "relaxed structure and formation energy", "method": {"name": "r²SCAN", "program": "dft", "known_error": "On oxides and halides in our tests, it missed measured formation enthalpies by 0.07 eV per atom and volumes by 1% on average. Its competing phases and elements may have used any of our builds. Put on one zero, their energies agreed within 0.13 meV per atom in nine of ten, but about one magnetic run in fifty ended in another state."}, "notes": ["A learned potential took the relaxation's first steps, and DFT finished it. No distortion of lower symmetry was looked for, except any that an order of spins or orbitals brings, so the crystal may be unstable against one.", "The hull is built from a list of measured and predicted phases of these elements, in the same method. Most of those were relaxed by a learned potential and then loosely by DFT, which in a few left the potential's cell as it was.", "In our tests the cohesive energies of 22 transition metals missed by 0.4 eV per atom on average, and a compound carries its elements' errors in proportion.", "A label such as Ag1 counts that element's sites, in the structure's order.", "The formation energy is relative to bcc Li, fcc Ag, H₂ molecules, black P (measured enthalpies usually start from red P or else from white P, which lies higher) and O₂ molecules.", "Our list of phases has no other structure of this formula, so none was compared.", "r²SCAN puts Cu's and Ag's filled d levels too high, so such a compound's gap is typically 0.8 to 1.5 eV too narrow, and can close."], "values": {"formation_energy_eV_per_atom": -1.804, "energy_above_hull_meV_per_atom": 15, "cohesive_energy_eV_per_atom": 4.61, "band_gap_eV": 2.93, "gap_is_direct": false, "least_direct_gap_eV": 2.97, "density_g_per_cm3": 3.68, "volume_Å3_per_atom": 11.99, "magnetic_order": "none", "dimensions_of_bonding": 3, "is_polar": false, "nearest_neighbours_Å": {"H–O": 0.98, "P–O": 1.48, "Li–O": 1.9, "Ag–O": 2.31}, "neighbours": {"Li": "4 O at 1.90 to 2.00 Å [LiO₄ tetrahedron, angles 97 to 114°]", "Ag1": "5 O at 2.31 to 2.58 Å and 1 Ag at 2.97 Å [distorted AgO₅ square pyramid]", "Ag2": "6 O at 2.37 to 2.81 Å [1 more O at 3.37 Å]", "H1 and H2": "1 O at 0.98 Å, facing 1 O at 1.76 to 1.80 Å (O–H···O 151 to 161°)", "P1, P2 and P3": "4 O at 1.48 to 1.61 Å", "O1, O2 and O8": "2 P at 1.59 to 1.61 Å (131 to 146° apart)", "O3 and O5": "1 P at 1.48 to 1.49 Å, 1 Li at 1.90 to 1.92 Å and 1 Ag at 2.56 to 2.61 Å", "O4": "1 P at 1.49 Å, 1 Li at 1.97 Å and 1 Ag at 2.31 Å", "O6 and O10": "1 P at 1.49 to 1.50 Å and 2 Ag at 2.48 to 2.66 Å", "O7": "2 H at 0.98 Å (101° apart), 1 Li at 2.00 Å and 1 Ag at 2.37 Å", "O9": "1 P at 1.50 Å and 3 Ag (1 at 2.36, 1 at 2.46 and 1 at 2.81 Å)"}, "shortest_distances_of_other_pairs_Å": {"Li–Ag": 3.28}, "lowest_mixture_of_other_formulas": [{"formula": "AgPO3", "space_group": "P2_1/c", "share_of_atoms": 0.556, "formation_energy_eV_per_atom": -1.708, "structure_is_from": "the Materials Project"}, {"formula": "LiH2PO4", "space_group": "Pna2_1", "share_of_atoms": 0.444, "formation_energy_eV_per_atom": -1.957, "structure_is_from": "the Materials Project"}], "energy_above_that_mixture_meV_per_atom": 15}, "measured": ["Measured: volume 11.97 Å³/atom (diffraction)."], "structure": {"cell": {"a": 7.591, "b": 7.606, "c": 8.398, "alpha": 72.83, "beta": 74.16, "gamma": 71.95}, "sites": [["Li", "2i", 0.0925, 0.2916, 0.334], ["Ag", "2i", 0.3459, 0.5638, 0.4027], ["Ag", "2i", 0.419, 0.3012, 0.9851], ["H", "2i", 0.2259, 0.0144, 0.1746], ["H", "2i", 0.3783, 0.9953, 0.2673], ["P", "2i", 0.0999, 0.7131, 0.0938], ["P", "2i", 0.2607, 0.7581, 0.7319], ["P", "2i", 0.2635, 0.1731, 0.6726], ["O", "2i", 0.0969, 0.789, 0.8941], ["O", "2i", 0.1121, 0.1709, 0.8475], ["O", "2i", 0.1192, 0.505, 0.1467], ["O", "2i", 0.17, 0.7319, 0.6066], ["O", "2i", 0.1755, 0.2966, 0.5267], ["O", "2i", 0.237, 0.7899, 0.1356], ["O", "2i", 0.2749, 0.0919, 0.2183], ["O", "2i", 0.3196, 0.955, 0.6623], ["O", "2i", 0.43, 0.6105, 0.7867], ["O", "2i", 0.4351, 0.2085, 0.6994]], "relaxed_in": "r²SCAN", "before_relaxation": {"source": "a calculated one from the Materials Project", "space_group": "P-1", "cell": {"a": 7.573, "b": 7.592, "c": 8.379, "alpha": 72.82, "beta": 73.96, "gamma": 71.83}, "sites": [["Li", "2i", 0.095, 0.2901, 0.3323], ["Ag", "2i", 0.3444, 0.5645, 0.4025], ["Ag", "2i", 0.4184, 0.2992, 0.9846], ["H", "2i", 0.227, 0.0112, 0.1733], ["H", "2i", 0.3805, 0.9933, 0.2658], ["P", "2i", 0.0994, 0.7136, 0.0939], ["P", "2i", 0.2597, 0.7565, 0.7316], ["P", "2i", 0.2647, 0.1707, 0.6714], ["O", "2i", 0.0962, 0.7878, 0.8944], ["O", "2i", 0.1124, 0.1706, 0.846], ["O", "2i", 0.1191, 0.5056, 0.148], ["O", "2i", 0.1682, 0.7315, 0.6065], ["O", "2i", 0.1776, 0.2939, 0.5252], ["O", "2i", 0.2366, 0.7916, 0.1339], ["O", "2i", 0.2755, 0.0898, 0.217], ["O", "2i", 0.3191, 0.9526, 0.6625], ["O", "2i", 0.4288, 0.608, 0.786], ["O", "2i", 0.4368, 0.205, 0.698]]}}, "notes_on_the_results": {"notes": ["Through its 4 O, Li shares an edge with 1 Ag, and corners with 2 Ag and 3 P. Through its 5 O, Ag1 shares a face with 1 Ag, and corners with 2 Li, 1 Ag (Ag–O–Ag 115°) and 5 P. Through its 6 O, Ag2 shares a face with 1 Ag, edges with 1 Li and 1 Ag, and corners with 1 Ag (Ag–O–Ag 115°) and 5 P. Through their 4 O, P1 and P3 each share corners with 1 Li, 3 Ag and 2 P (P–O–P 131 to 146°). Through its 4 O, P2 shares corners with 1 Li, 4 Ag and 2 P (P–O–P 131 to 146°).", "The relaxed crystal is itself among the listed phases, one from the Materials Project, and the Materials Project or the COD lists a sample in its space group.", "No moments survive from a start with parallel spins.", "The band gap is indirect, from the zone-boundary point k = (0.5, 0.5, 0) to Γ. The least direct gap lies at Γ. Here k is in the reciprocal axes of the conventional cell."]}, "run_times": {"relaxation_and_ground_state": ["The learned potential PET-MAD, first guess at the structure, which DFT may not use (36 atoms): 22 s on 4 vCPUs (AMD EPYC).", "r²SCAN single point, 2 runs (36 atoms): 19 s (3×3×3 k-mesh, spin-polarised) and 20 s (100 k-points) on 16 vCPUs (AMD EPYC).", "r²SCAN relaxation (36 atoms, 3×3×3 k-mesh, 11 steps): 26 s on 16 vCPUs (AMD EPYC).", "r²SCAN single point with band energies, 2 runs (36 atoms, 3×3×3 k-mesh): 15 s (bands at 36 k-points) and 28 s (bands at 105 k-points) on 16 vCPUs (AMD EPYC).", "Together these used 30 vCPU-minutes."]}}